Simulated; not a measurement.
{"formula": "SnGe3O8", "space_group": "Immm", "property": "barrier to an ion's migration", "of": {"ion": "Sn", "charge": 4, "mechanism": "vacancy", "path": "the easiest"}, "method": {"name": "HSE06 in a supercell, on paths from nudged elastic bands in the learned potential PET-OMat", "program": "The DFT code, with UPET 0.3.1 and ASE 3.30 for the paths", "known_error": "In our tests on 21 barriers of charged defects in insulators, nearly all of them vacancies, HSE06 missed the measured one by 0.16 eV on average and was too low in 17, where r²SCAN missed by 0.13 eV; none of those had a charge of over 2, for which supercells err more; the highest of those barriers is about 2.7 eV."}, "notes": ["The barrier is the least energy, above the lowest form of one isolated vacancy, at which the hops that were found join into an endless path. The energy to make the vacancy, its binding to other defects, and zero-point motion are left out.", "The potential's own values and the size corrections come from structures that the learned potential PET-OMat relaxed and DFT didn't. The potential was trained on PBE, and has no notion of charge.", "Each energy has its own size correction, for the strain between the defect and its periodic copies, which the potential finds in a cell of 288 atoms. By a sum over point charges, the charge's interaction with its copies makes the barrier too high by about 11.7 eV divided by the static permittivity, which wasn't calculated.", "HSE06 samples the supercell's whole zone with one special k-point.", "Within one search, any second potential only recalculates the energies, with no atom moved, and its figures aren't given here.", "The search follows a limited number of forms and hops, and can miss a lower path.", "Fixed settings of the search for hops, unless a run says otherwise: BFGS relaxes the defect's forms to 0.015 eV/Å or for 150 steps, whichever comes first. A band starts with 5 to 9 images between its ends, and has springs of 1 eV/Å² and the improved tangent. FIRE moves it to 0.3 eV/Å or for 25 steps, and then, with its top image climbing and looser limits for the others, to 0.04 eV/Å or for 80 steps. A band that passes a resting place is split there. A top image that hasn't settled is then moved on its own, by BFGS. A hop is given up if its ends relax to other places, if over 0.12 eV/Å is left on its top image, or if an atom jumps over 2.2 Å between images. In a larger cell BFGS relaxes each form and saddle to 0.01 eV/Å or for 110 steps, with a saddle kept from moving along its band. Any band still running 120 minutes into the search is stopped, and so is any relaxation at 180 minutes.", "Fixed settings of DFT's correction of a hop: it takes up to 10 quasi-Newton steps, which start from the potential's force constants and move no atom over 0.2 Å. They end once the next is predicted to change the energy by under 0.02 eV, or 0.06 after the last that is allowed, and that change is added. A saddle whose first forces reach 0.15 eV/Å (rms) is also tested by a step off it, if any step is left. HSE06 takes its own such steps after the semilocal functional's, from that one's geometry and force constants wherever it has settled the cell.", "The values leave out spin–orbit coupling.", "The remaining notes are on the crystal's structure and ground state.", "The gap of an oxide of Zn, Cd, In or tetravalent Sn in r²SCAN is often half the real one."], "caution": "Some of these results are doubtful; see the notes after them.", "structure": {"cell": {"a": 5.914, "b": 6.322, "c": 6.424}, "sites": [["Sn", "2a", 0, 0, 0], ["Ge", "2b", 0, 0.5, 0.5], ["Ge", "4f", 0.2527, 0.5, 0], ["O", "4i", 0, 0, 0.3144], ["O", "4j", 0.5, 0, 0.3107], ["O", "8n", 0.2667, 0.1998, 0]], "relaxed_in": "r²SCAN", "starting_structure": "an ordered model of a disordered alloy, made by putting other elements into a structure from the Materials Project or the Crystallography Open Database and relaxing it with the learned potential PET-OMat"}, "values": {"barrier_by_its_own_sites_alone_eV": 5.47, "path_crosses_the_crystal": "in all three directions", "hops_calculated_in_DFT": [{"between": "two Sn sites", "length_Å": 5.39, "direction": "along ⟨111⟩", "saddle_above_the_lowest_form_eV": 5.47}], "neighbours_of_the_moving_ion": {"at_the_limiting_saddle": "4 O at 1.90 to 1.99 Å, 3 more O at 2.34 to 2.70 Å and 4 Ge at 2.71 to 3.07 Å", "nearest_other_atom_there": "O at 2.88 Å", "nearest_O_there_had_they_not_moved": "1.56 to 1.94 Å", "nearest_O_when_it_is_on_its_lattice_site": "6 at 2.02 Å"}, "size_correction_in_the_barrier_eV": 0.63, "by_the_learned_potential_alone": {"barrier_by_its_own_sites_alone_eV": 5.27, "energies_along_the_limiting_hop_without_size_correction_eV": [0.0, 0.51, 2.77, 3.31, 4.63, 4.49, 4.63, 3.31, 2.8, 0.78, 0.0], "limiting_hop_bows_by_Å": 0.8}}, "ground_state": {"method": "r²SCAN", "program": "dft", "energy_above_hull_meV_per_atom": 42, "magnetic_order": "none"}, "notes_on_the_results": {"notes": ["Only hops between Sn's own sites were tried, and the limiting one is 5.39 Å long, while Ge has like sites 2.96 Å from them. A path by way of those is probably lower, so this needn't be Sn's real barrier. In three zinc-blende alloys, an ion's barrier by such long hops was 1.7 to 2.3 times that by short ones, at a composition where it had most of the sites.", "The supercell has 48 atoms and repeats every 8.7 Å, with the crystal's lattice held. The vacancy is made by removing Sn⁴⁺, against a uniform background charge, so no polaron goes with it. A real vacancy may take a lower charge than that. The lattice is r²SCAN's, and HSE06's own could give another barrier. PET-MAD was tried first, but didn't reach the saddle of a hop that might decide the barrier. The potential has no notion of charge, so its own energies may be those of another charge.", "In the potential, and before any correction for the cell's size, the limiting hop has a resting place on the way, 0.14 eV below the saddle.", "For comparison, r²SCAN by the DFT code puts the limiting saddle 5.60 eV above the same form of the vacancy, with the same correction for the cell's size, where HSE06 has 5.47.", "On the vacancy as r²SCAN had relaxed it, HSE06 found forces of 0.13 eV/Å (rms), and took 2 steps, which moved atoms by up to 0.03 Å. On the saddle as r²SCAN had relaxed it, HSE06 found forces of 0.18 eV/Å (rms), and took 2 steps, which moved atoms by up to 0.04 Å.", "The potential's own barrier is rough, as any over 3 eV is, since a potential learns few cells that are so squeezed."]}, "run_times": {"this_property": ["HSE06 single point, 8 runs: from 7 s (12 atoms, 45 k-points) to 19 s (47 atoms, 1 k-point, charged cell) on 16 vCPUs (AMD EPYC), summing to 1.9 min.", "r²SCAN single point, 16 runs: from 4 s (12 atoms, 45 k-points) to 10 s (47 atoms, 1 k-point, charged cell) on 4 vCPUs (AMD EPYC), summing to 2.4 min.", "The learned potential PET-MAD, relaxations and nudged elastic bands for a vacancy's hops (47 atoms, minima and saddles relaxed again with 287 atoms): 4.2 min on 16 vCPUs (Intel Xeon).", "The learned potential PET-OMat, relaxations and nudged elastic bands for a vacancy's hops (47 atoms, at least 1 path, minima and saddles relaxed again with 287 atoms): 1.7 min on 16 vCPUs (Intel Xeon).", "The learned potential PET-OMat, finite-difference Hessian to precondition DFT's steps, 2 runs (47 atoms): 26 to 48 s each on 4 vCPUs (AMD EPYC).", "Together these used 2.3 vCPU-hours."]}}